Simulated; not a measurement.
{"step": "chd* → cyclo[CH2CHCHCHCHCH]* + H*", "covered_by": "Cl*, 7 in the cell, or 6.8 a nm²", "abbreviations": {"chd": "1,3-cyclohexadiene, C6H8"}, "face": "Ir(111)", "about": "Part of a network of reactions for the thermal atomic layer deposition of Ir on itself. The slab was cut from the crystal at rev-vdW-DF2's lattice (a = 3.859 Å), and is 11.1 Å thick, with its lowest 67% of atoms held. In rev-vdW-DF2's tests of this slab with Cl, CO and an adatom, a finer k-mesh than the energies' moved an energy of adsorption by up to 0.02 eV (1.0%), a wider cell (where the site was the same) by 0.05 eV (2.3%), and more held layers by 0.06 eV (2.9%), where the percentages are of those energies' mean size.", "method": "Plane-wave PAW DFT in our DFT code. rev-vdW-DF2 made the structures and vibrations, from starts that learned potentials proposed, and r²SCAN+rVV10, optB88-vdW and RPBE are single points on those structures. optB88-vdW is close kin to rev-vdW-DF2, so their agreement shows little. RPBE has no dispersion, so it binds large fragments too weakly, to the slab and to each other. A star marks what is adsorbed. Energies are electronic, with no zero-point energy unless they say so. PET-MAD ran with D3 dispersion. The slab is Ir96, with its lowest 64 atoms held, in a cell of 1.03 nm² by 30 Å, with a dipole correction. Its k-mesh is 2×2 shifted for structures and 3×3 shifted for energies, which are extrapolated from a Gaussian smearing of 0.2 eV. Each energy had a search for lower electronic states. rev-vdW-DF2's also tested for a magnet, and the other methods have spin only where it found one. In a bond or a structure the slab's atoms are marked (s) and the layer's (l), and z is from the slab's highest atom under the layer alone. Atoms count as bonded within 1.22 times the sum of their covalent radii plus 0.1 Å, and hollows of different stacking aren't told apart. Wavenumbers are with the slab held still, so by the reduced mass the stretch of a bond to one of its atoms is too low, by up to about half where that atom is much the lighter. The layer is held still too, so the stretch of a heavy atom's bond to one of its light atoms can be several times too low. The layer's copies are spectators, and whatever the equation names is added to them. Every structure has that same count, which stay whole on the slab but are arranged anew, and its energy is taken against the layer alone, as its own search arranged it, which needn't be the lowest way. What is added can squeeze the spectators into the rest of a small cell, which can cost more than on a wide face at this coverage. Only a metal atom that is added, bare or in a complex, may bond to spectators, and not if one of its ligands is their like. Any other bond to one counts as another species, and so as another step. Whether such a layer would form, or last at a process's temperature, isn't tested here. Each reactant and product is at its lowest found, in a cell of its own with the whole layer.", "the_layer_alone_in_rev-vdW-DF2": {"copies_by_their_bonds": {"Cl to 2 Ir": 4, "Cl to 3 Ir": 2, "Cl to 1 Ir": 1}}, "search": "The learned potential PET-MAD began 18 scans and 40 guesses with the bonds half made, tried tops in 112 further arrangements of the spectators, and refined the lowest. DFT tried 3 of its lowest paths, and a lower one may exist. Moves between sites, of the spectators too, are taken to be faster than the step.", "known_errors": ["Against 15 barriers of small molecules on Ru, Rh, Ir and NiAl, derived from measurements (three are those of functionals that match molecular beams, one of them RPBE), the mean absolute error was 0.41 eV (46% of the mean size) in rev-vdW-DF2, 0.50 (55%) in r²SCAN+rVV10, 0.35 (39%) in optB88-vdW and 0.16 (18%) in RPBE. On average rev-vdW-DF2 put the 7 from the gas 0.56 eV (77%) too low, the 5 splittings on the surface 0.29 eV (31%) too low and the 3 recombinations 0.28 eV (22%) too high. In rev-vdW-DF2, 29 differences between them of over 0.2 eV (0.87 on average) were 58% off, and 86% had the right sign. So rev-vdW-DF2 missed our pass mark (0.2 eV and 25%, with differences under 50% off and 85% right in sign). RPBE met it. Trends between faces are barely tested. No measured case had a halogen, a precursor or a large ligand, or was on Mo or a silicide.", "That check is of clean faces. Among spectators only two values were checked, water's binding among O on Ru and CO's barrier to burning among O on Rh (with 0.44 of a layer, against the measured 0.5), and the mean absolute error was 0.18 eV (20% of the mean size) in rev-vdW-DF2, 0.33 (37%) in r²SCAN+rVV10, 0.18 (21%) in optB88-vdW and 0.27 (30%) in RPBE. These are too few for a pass.", "A lower arrangement may exist. A fragment that is no step's reactant has seldom had such a start.", "Of 161 random states and tops on covered faces, a search twice as long from another seed found one lower by over 0.1 eV for 29 (18%), by 1.12 eV at most, and only a higher one for 25. It found one for 1 of the 2 that had none.", "In 14 random cases with no spin in the narrower cells, VASP's r²SCAN+rVV10 gave the saddles' heights over their two ends within 0.008 eV of this program's on average (1.0% of their mean size), and 0.04 eV at worst."], "outcome": "The top is a saddle that was converged on DFT's forces, with a negative curvature along its mode. DFT relaxations from its two sides gave the structures before and after it. Those could stop at 0.05 eV/Å, so either may be a shelf and no true minimum.", "top_above_the_reactants_eV": {"covered": {"rev-vdW-DF2": 0.63, "r²SCAN+rVV10": 0.57, "optB88-vdW": 0.73, "RPBE": 0.73, "range": "0.16 eV, 24% of their mean size (0.16 eV without RPBE)"}, "clean": {"rev-vdW-DF2": 0.44, "r²SCAN+rVV10": 0.4, "optB88-vdW": 0.53, "RPBE": 0.56}}, "top_above_the_free_molecule_eV": {"covered": {"rev-vdW-DF2": -0.73, "r²SCAN+rVV10": -1.06, "optB88-vdW": -0.54, "RPBE": 1.8, "range": "2.86 eV, 277% of their mean size (0.52 eV without RPBE)", "signs": "differ, but only by RPBE's"}, "clean": {"rev-vdW-DF2": -2.09, "r²SCAN+rVV10": -2.56, "optB88-vdW": -1.85, "RPBE": -0.25}}, "rise_of_the_top_from_the_clean_face_eV": {"rev-vdW-DF2": 1.36, "r²SCAN+rVV10": 1.51, "optB88-vdW": 1.32, "RPBE": 2.05, "range": "0.73 eV, 47% of their mean size (0.19 eV without RPBE)", "signs": "agree"}, "rates": {"about": "By transition-state theory, at kT/h over the highest in free energy of the top and the two sides, with no tunnelling, diffusion or count of equivalent paths. Where two fragments meet, a constant is per site, and is to be multiplied by both coverages. The adsorbate's atoms vibrate harmonically on a rigid slab, with imaginary modes and those under 50 cm⁻¹ raised to that, which understates the entropy of what is loosely bound. They leave out the layer's own vibrations and the entropy of its arrangements. The products apart have no energy here, so no rise to them is counted.", "°C": [200, 300, 400], "forward": {"rev-vdW-DF2_zero_point_change_to_the_top_eV": -0.13, "rev-vdW-DF2_prefactor_over_the_top_at_300_°C_per_s": "7.4e+12", "log10_rate_constant_per_s": {"rev-vdW-DF2": [7.5, 8.5, 9.2], "r²SCAN+rVV10": [8.1, 9.0, 9.6], "optB88-vdW": [6.4, 7.6, 8.4], "RPBE": [6.4, 7.6, 8.4], "range": [1.7, 1.4, 1.2], "range_without_RPBE": [1.7, 1.4, 1.2]}}, "from_the_gas": {"about": "Of an ideal gas that is trapped at every collision, and then either leaves or takes this step, on 15 sites a nm². It assumes a free way to where the path begins, which may be a ready hole in the layer, so the real chance may be orders of magnitude lower.", "collisions_per_site_and_s_at_10_Pa": [9000.0, 8200.0, 7600.0], "log10_chance_per_collision_if_the_way_in_is_free": {"rev-vdW-DF2": [0.0, -0.2, -0.8], "r²SCAN+rVV10": [0.0, 0.0, 0.0], "optB88-vdW": [-0.7, -1.5, -2.2], "RPBE": [-25.4, -22.1, -19.7], "range": [25.4, 22.1, 19.7], "range_without_RPBE": [0.7, 1.5, 2.2]}}}, "in_rev-vdW-DF2": {"apart": {"chd*": "C to 1 Ir (×4)", "H*": "H to 1 Ir"}, "along_the_path": {"before": {"eV_against_the_top_on_the_structures_mesh": -0.22, "parting_C10–H12_Å": 1.15, "bonded": "C to 1 Ir (×4); H to 1 Ir"}, "top": {"eV_against_the_top_on_the_structures_mesh": 0.0, "parting_C10–H12_Å": 1.48, "bonded": "C to 1 Ir (×5); H to 1 Ir"}, "after": {"eV_against_the_top_on_the_structures_mesh": -0.55, "parting_C10–H12_Å": 2.44, "bonded": "C to 1 Ir (×5); H to 3 Ir"}}, "at_the_top": {"bonds_to_the_slab_Å": {"C1–Ir(s)": [2.2], "C3–Ir(s)": [2.19], "C5–Ir(s)": [2.21], "C10–Ir(s)": [2.29], "H12–Ir(s)": [1.62], "C13–Ir(s)": [2.19]}, "own_bonds_Å": {"C1–C3": 1.48, "C3–C5": 1.42, "C5–C7": 1.5, "C7–C10": 1.5, "C1–C13": 1.42, "C10–C13": 1.49}, "bader_charge_e": 0.2, "bader_charges_e": {"C1": -0.08, "C3": -0.08, "C5": -0.07, "C7": 0.06, "C10": -0.1, "C13": -0.08}, "work_function_eV": {"the_layer_alone": 5.58, "with_it": 5.05}, "wavenumbers_cm-1": "700i 178 194 197 254 346 378 423 476 538 549 586 611 811 855 870 884 907 921 970 984 1008 1062 1130 1139 1167 1178 1276 1302 1344 1358 1393 1411 1433 2067 2868 2963 3019 3070 3074 3080 3094", "to_the_nearest_spectators_Å": ["H14–Cl(l) 2.27", "H11–Cl(l) 2.31", "H6–Cl(l) 2.41"], "structure_Å": "C1 0.00 0.00 2.16; H2 0.36 -0.95 2.56; C3 0.92 1.16 2.15; H4 1.97 0.98 2.39; C5 0.39 2.46 2.34; H6 1.08 3.24 2.65; C7 -0.99 2.57 2.93; H8 -1.38 3.60 2.90; H9 -0.91 2.29 4.00; C10 -1.94 1.62 2.26; H11 -2.91 1.56 2.79; H12 -2.74 2.54 1.44; C13 -1.40 0.23 2.12; H14 -2.05 -0.57 2.48; Ir(s) -0.72 -0.30 0.11; Ir(s) 0.64 2.07 0.18; Ir(s) -2.10 2.08 0.02; Cl(l) -2.11 -2.83 2.33; Cl(l) -5.06 2.26 2.33; Cl(l) 3.29 3.63 1.77"}}, "notes": ["In RPBE the reactant lies above the free molecule at this structure, so barriers and rates from that state mean little there."], "doubts": ["The barrier to getting through the layer from the gas has no estimate here, and may be what limits this step."], "run_times": ["a search for a fragment's layers with the learned potential PET-MAD (112 atoms): 2,053 s on 16 vCPUs (AMD EPYC).", "anneals by molecular dynamics, and relaxations with a learned potential, and not DFT (103 atoms): 109 s on one shared H100.", "relaxations with a learned potential, and not DFT (103 atoms): 1 s on one shared H100.", "rev-vdW-DF2 relaxation of a slab in our DFT code, 5 runs (103 atoms): 81 to 133 s each on 16 vCPUs (AMD EPYC).", "rev-vdW-DF2 single point on a slab in our DFT code, with a search for lower electronic states, 4 runs (103 to 117 atoms): 47 to 1,478 s each on 16 vCPUs (AMD EPYC, Intel Xeon).", "a search for a fragment's poses with the learned potential PET-MAD (110 atoms): 284 s on 16 vCPUs (AMD EPYC).", "a search for a step's saddles with the learned potential PET-MAD, 2 runs (110 to 117 atoms): 850 to 1,775 s each on 16 vCPUs (AMD EPYC).", "a search for a fragment's poses among spectators with the learned potential PET-MAD (117 atoms): 580 s on 16 vCPUs (Intel Xeon).", "rev-vdW-DF2 search for a saddle and its ends in our DFT code, with the learned potential PET-MAD choosing the steps (117 atoms): 1,689 s on 16 vCPUs (Intel Xeon).", "r²SCAN+rVV10 single point on a slab in our DFT code, with a search for lower electronic states, 2 runs (103 to 117 atoms): 288 to 290 s each on 16 vCPUs (AMD EPYC).", "optB88-vdW single point on a slab in our DFT code, with a search for lower electronic states, 2 runs (103 to 117 atoms): 98 to 131 s each on 16 vCPUs (AMD EPYC).", "RPBE single point on a slab in our DFT code, with a search for lower electronic states, 2 runs (103 to 117 atoms): 77 to 117 s each on 16 vCPUs (AMD EPYC, Intel Xeon).", "rev-vdW-DF2 force constants of an adsorbate by finite differences in our DFT code, 3 runs (117 atoms): 730 to 1,946 s each on 16 vCPUs (AMD EPYC, Intel Xeon)."]}